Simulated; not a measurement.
{"formula": "NiSn3(PO4)4", "space_group": "Pm", "property": "electric field gradients and quadrupole couplings", "method": {"name": "r²SCAN+U (U = 2.4 eV on Ni)", "program": "our DFT code", "known_error": "In our tests on 74 crystals, none a known magnet or with a U, 83 quadrupole couplings lay typically 10% from the measured ones, but small ones can be far off, and in four salts with nearly degenerate d orbitals Fe's Mössbauer splittings were mostly 1.6 to 3 times too large."}, "notes": ["The gradients are for atoms at rest. Vzz is the tensor's principal value of largest size. A coupling is the size of eQVzz/h, for the isotope's tabulated quadrupole moment Q (Stone, IAEA, INDC(NDS)-0833, 2021). A site's number counts its element's sites in the structure's order.", "Spin–orbit coupling is left out, which can move the gradients at and beside Sn. In our tests it moved some heavy elements' by next to nothing, and Bi's in Bi₂Se₃ by over half.", "The gradient at Ni is less sure than the known error says. In our repeats of gradients over 0.3 × 10²¹ V/m² that passed our other checks, our DFT code's and VASP's sizes differed by over a quarter at 17 of 48 sites of Ni and 12 of 44 of Ir, against 4% of all others.", "The gradients are those of the magnetic state, whose order, uneven filling of the orbitals or slight distortion can give a site a gradient or an asymmetry that the structure's symmetry forbids. Where it makes a site's atoms differ, the largest is given. An NQR line leaves out the hyperfine field of that order, which would split it.", "The remaining notes are on the crystal's structure and ground state.", "In our tests on oxides of divalent Mn or Ni, the gap in r²SCAN with a U was mostly too narrow, by up to 1.8 eV.", "r²SCAN+U can choose the wrong magnetic order, or give one to a crystal that really has none."], "caution": "Some of these results are doubtful; see the notes after them.", "values": {"sites": {"Ni": {"Vzz_1e21_V_per_m2": -6.86, "asymmetry": 0.0, "isotope": "61Ni", "quadrupole_coupling_size_MHz": 26.9, "highest_NQR_line_MHz": 13.4}, "Sn1": {"Vzz_1e21_V_per_m2": 7.59, "asymmetry": 0.02}, "Sn2": {"Vzz_1e21_V_per_m2": 11.7, "asymmetry": 0.95}, "Sn3": {"Vzz_1e21_V_per_m2": -8.39, "asymmetry": 0.37}, "P1": {"Vzz_1e21_V_per_m2": -2.4, "asymmetry": 0.52}, "P2": {"Vzz_1e21_V_per_m2": -4.22, "asymmetry": 0.2}, "P3": {"Vzz_1e21_V_per_m2": -3.96, "asymmetry": 0.18}, "P4": {"Vzz_1e21_V_per_m2": -2.83, "asymmetry": 0.62}, "O1": {"Vzz_1e21_V_per_m2": 13.6, "asymmetry": 0.12, "Vzz_axis": "towards a neighbouring P", "isotope": "17O", "quadrupole_coupling_size_MHz": 8.42, "highest_NQR_line_MHz": 2.52}, "O2": {"Vzz_1e21_V_per_m2": 9.64, "asymmetry": 0.2, "Vzz_axis": "towards a neighbouring P", "isotope": "17O", "quadrupole_coupling_size_MHz": 5.97, "highest_NQR_line_MHz": 1.78}, "O3": {"Vzz_1e21_V_per_m2": 12.1, "asymmetry": 0.44, "Vzz_axis": "at 20° to its shortest bond (to P)", "isotope": "17O", "quadrupole_coupling_size_MHz": 7.5, "highest_NQR_line_MHz": 2.17}, "O4": {"Vzz_1e21_V_per_m2": 10.7, "asymmetry": 0.08, "Vzz_axis": "towards a neighbouring P", "isotope": "17O", "quadrupole_coupling_size_MHz": 6.62, "highest_NQR_line_MHz": 1.98}, "O5": {"Vzz_1e21_V_per_m2": 8.11, "asymmetry": 0.15, "Vzz_axis": "towards a neighbouring P", "isotope": "17O", "quadrupole_coupling_size_MHz": 5.02, "highest_NQR_line_MHz": 1.5}, "O6": {"Vzz_1e21_V_per_m2": 10.1, "asymmetry": 0.7, "Vzz_axis": "at 30° to its shortest bond (to P)", "isotope": "17O", "quadrupole_coupling_size_MHz": 6.26, "highest_NQR_line_MHz": 1.74}, "O7": {"Vzz_1e21_V_per_m2": 7.27, "asymmetry": 0.42, "Vzz_axis": "along a (towards a neighbouring P)", "isotope": "17O", "quadrupole_coupling_size_MHz": 4.5, "highest_NQR_line_MHz": 1.31}, "O8": {"Vzz_1e21_V_per_m2": 12.3, "asymmetry": 0.36, "Vzz_axis": "at 17° to its shortest bond (to P)", "isotope": "17O", "quadrupole_coupling_size_MHz": 7.62, "highest_NQR_line_MHz": 2.23}, "O9": {"Vzz_1e21_V_per_m2": -9.88, "asymmetry": 0.54, "Vzz_axis": "at 88° to its shortest bond (to P)", "isotope": "17O", "quadrupole_coupling_size_MHz": 6.12, "highest_NQR_line_MHz": 1.75}, "O10": {"Vzz_1e21_V_per_m2": 11.4, "asymmetry": 0.48, "Vzz_axis": "at 18° to its shortest bond (to P)", "isotope": "17O", "quadrupole_coupling_size_MHz": 7.06, "highest_NQR_line_MHz": 2.03}, "O11": {"Vzz_1e21_V_per_m2": 8.63, "asymmetry": 0.75, "Vzz_axis": "at 26° to its shortest bond (to P)", "isotope": "17O", "quadrupole_coupling_size_MHz": 5.34, "highest_NQR_line_MHz": 1.47}, "O12": {"Vzz_1e21_V_per_m2": 10.2, "asymmetry": 0.96, "Vzz_axis": "at 20° to its shortest bond (to P)", "isotope": "17O", "quadrupole_coupling_size_MHz": 6.34, "highest_NQR_line_MHz": 1.69}}}, "structure": {"cell": {"a": 4.98, "b": 6.018, "c": 10.054, "beta": 90.4}, "sites": [["Ni", "1a", 0.0382, 0, -0.0023], ["Sn", "1a", 0.3761, 0, 0.5099], ["Sn", "1b", 0.5359, 0.5, 0.9456], ["Sn", "1b", 0.8743, 0.5, 0.4421], ["P", "1a", 0.5703, 0, 0.8184], ["P", "1a", 0.7839, 0, 0.314], ["P", "1b", 0.1046, 0.5, 0.1227], ["P", "1b", 0.3569, 0.5, 0.6535], ["O", "1a", 0.0597, 0, 0.3842], ["O", "1a", 0.2719, 0, 0.8379], ["O", "1a", 0.6378, 0, 0.6681], ["O", "1a", 0.8114, 0, 0.1665], ["O", "1b", 0.1645, 0.5, 0.268], ["O", "1b", 0.2603, 0.5, 0.7985], ["O", "1b", 0.6568, 0.5, 0.6505], ["O", "1b", 0.7986, 0.5, 0.0972], ["O", "2c", 0.2442, 0.3001, 0.0495], ["O", "2c", 0.2277, 0.2958, 0.5803], ["O", "2c", 0.6082, 0.1933, 0.3749], ["O", "2c", 0.717, 0.2008, 0.8887]], "relaxed_in": "r²SCAN+U (U = 2.4 eV on Ni)", "starting_structure": "a calculated one from the Materials Project"}, "ground_state": {"method": "r²SCAN+U", "program": "our DFT code", "energy_above_hull_meV_per_atom": 113, "magnetic_order": "antiferromagnetic"}, "notes_on_the_results": {"notes": ["By Löwdin's projections, O1's p orbital along the axis of Vzz holds 1.51 electrons, and the two across it 1.83 each on average; O3's p orbital along the axis of Vzz holds 1.50 electrons, and the two across it 1.80 each on average; O8's p orbital along the axis of Vzz holds 1.50 electrons, and the two across it 1.81 each on average. These counts move charge from anions to cations, so they compare only between sites with like neighbours, and to about 0.03 electron. In our tests such counts followed large changes of a gradient, but not always those of about 10%.", "Where the asymmetry is near 1, Vzz's sign and axis say little."]}, "run_times": {"this_property": ["Our DFT code, r²SCAN+U single point with electric field gradients (48 atoms, 64 k-points, spin-polarised): 90 s on 16 vCPUs (AMD EPYC).", "Our DFT code, r²SCAN+U single point (48 atoms, 64 k-points, spin-polarised): 2.4 min on 16 vCPUs (AMD EPYC).", "Together these used 63 vCPU-minutes."]}}